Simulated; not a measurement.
{"formula": "P4N4Br8", "space_group": "P4_2/n", "property": "orbital make-up of the electronic states", "method": {"name": "r²SCAN+rVV10, with Löwdin's projections of the states", "program": "our DFT code", "known_error": "In our tests on 61 crystals, our DFT code and VASP agreed within 0.05 eV on a centre and 1 point on a share nine times in ten, but another choice of orbitals often changes a share by 10 to 60% of itself, and typically moves a centre by 0.1 eV, or by 0.3 for an early metal's d and 0.7 for a metal's p."}, "notes": ["Our DFT code projects the states on free atoms' orbitals, made orthogonal by Löwdin's method, and our own script averages over energy, so counts and shares are approximate.", "A shell's centre is the mean energy of the middle 80% of its filled states, over all its element's atoms, and its marks are the means around their 10% and 90% points. Its count includes its share of the bonds, so a formally empty shell has one too.", "What a shell has below the lowest energy that is counted, as in the 2s bands of N, O and F, is left out, so its count can be short.", "Energies are from the valence-band top, and states are counted down to −12 eV. A shell may have gaps between its marks, so its centre is a mean and needn't be a level. Weight in a distant band can pull a mark far out, and the centre too.", "The shares of the highest filled and the lowest empty state are means over any states that are degenerate with them. Those within 0.3 eV can differ, since a flatter band nearby can outweigh that state.", "These states are calculated without spin–orbit coupling, which would split Br 4p.", "The remaining notes are on the crystal's structure and ground state.", "In a crystal of molecules, the gap in r²SCAN+rVV10 was typically 35 to 45% narrower than by G₀W₀ in our tests."], "caution": "Some of these results are doubtful; see the notes after them.", "structure": {"origin_choice": 2, "cell": {"a": 11.167, "c": 6.183}, "sites": [["P", "8g", 0.0801, 0.2043, 0.1921], ["N", "8g", 0.1168, 0.3403, 0.1673], ["Br", "8g", 0.0548, 0.14, 0.862], ["Br", "8g", 0.0985, 0.8078, 0.6632]], "relaxed_in": "r²SCAN+rVV10", "starting_structure": "a measured one from the Crystallography Open Database"}, "values": {"filled_shells": {"P 3p": {"electrons_per_atom": 1.7, "centre_eV": -5.53, "lower_mark_eV": -8.5, "upper_mark_eV": -3.3}, "N 2p": {"electrons_per_atom": 4.3, "centre_eV": -3.08, "lower_mark_eV": -9.0, "upper_mark_eV": -0.3}, "Br 4p": {"electrons_per_atom": 5.1, "centre_eV": -1.83, "lower_mark_eV": -5.1, "upper_mark_eV": -0.5}}, "shares_within_0.3_eV_of_the_valence_band_top_percent": {"N 2p": 50, "Br 4p": 47, "the rest": 2}, "shares_within_0.3_eV_of_the_conduction_band_bottom_percent": {"Br 4p": 45, "P 3p": 13, "N 2p": 4, "the rest": 39}, "shares_of_the_highest_filled_state_percent": {"N 2p": 65, "Br 4p": 32, "the rest": 2}, "shares_of_the_lowest_empty_state_percent": {"Br 4p": 45, "P 3p": 11, "N 2p": 5, "the rest": 40}}, "ground_state": {"method": "r²SCAN+rVV10", "program": "our DFT code", "energy_above_hull_meV_per_atom": 0, "magnetic_order": "none"}, "notes_on_the_results": {"notes": ["The rest of the states lies in shells that aren't named, such as most elements' outer s, or in no orbital, as between the atoms. At the lowest empty state it is so large that the named shells are a poor description."]}, "run_times": {"this_property": ["Our DFT code, r²SCAN+rVV10 single point with density of states (32 atoms, 36 k-points, 225-point k-mesh for the density of states): 42 s on 16 vCPUs (AMD EPYC)."]}}